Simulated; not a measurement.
{"formula": "Rb2ZnSn", "space_group": "Cmcm", "property": "refractive index and optical absorption", "method": {"name": "r²SCAN by independent particles, moved to HSE06's gap, without excitons, local fields, phonons or spin–orbit coupling", "program": "dft", "known_error": "In our tests on 54 crystals with direct gaps over 1.2 eV, it missed the refractive index measured below the gap by 3% on average, while Abbe numbers were about a quarter too high, and absorption near the edge was often only half the measured."}, "structure": {"cell": {"a": 11.403, "b": 8.259, "c": 6.721}, "sites": [["Rb", "8g", 0.1665, 0.3455, 0.25], ["Zn", "4a", 0, 0, 0], ["Sn", "4c", 0, 0.7623, 0.25]], "relaxed_in": "r²SCAN", "starting_structure": "a calculated one, made by putting other elements into a structure from the Materials Project or the Crystallography Open Database and relaxing it with the learned potential PET-OMat"}, "values": {"refractive_index_at_long_wavelengths": 3.04, "electronic_permittivity": 9.23, "refractive_index_at_589_nm": 4.27, "refractive_index_at_589_nm_by_polarisation": {"along a": 3.53, "along b": 5.2, "along c": 3.98}, "birefringence_at_long_wavelengths": 0.6, "birefringence_at_589_nm": 1.666, "abbe_number": null, "onset_of_direct_absorption_at_1_per_μm_eV": 1.02, "onset_above_band_gap_eV": 0.19, "onset_of_direct_absorption_at_10_per_μm_eV": 1.78, "direct_absorption_at_589_nm_per_μm": 40, "efficiency_of_an_ideal_solar_cell_0.5_μm_thick_by_direct_absorption_percent": 22.5}, "ground_state": {"method": "r²SCAN", "program": "dft", "energy_above_hull_meV_per_atom": 0, "magnetic_order": "none"}, "notes_on_the_results": {"notes": ["Every transition is moved up by 0.21 eV, which makes the least direct gap 0.98 eV, as in HSE06. The band gap in HSE06 is 0.83 eV, and without phonons nothing is absorbed between the two.", "The transition across r²SCAN's least direct gap, at Γ, is weak: its Kane energy 2|p|²/m is 0.34 eV, as a mean over polarisations (1.0 along a, 0.00 along b and 0.00 along c). The first transition at that point whose mean Kane energy is 1 eV or more lies 0.91 eV higher.", "Some polarisation reaches 1 per μm at 0.98 eV, and at 1.62 eV all of them do, a spread of 0.64 eV. By axis, it is first reached at 0.98 eV along a, 1.30 eV along b and 1.62 eV along c.", "Up to 8 eV, the mean ε₂, smoothed by 0.1 eV, has peaks of 17 at 2.2 eV, 6.9 at 4.0 eV and 5.2 at 5.0 eV.", "Light of 589 nm lies above the direct gap, so the index there is the real part of a complex one, which we haven't tested and which can change fast with the wavelength. The mean index doesn't rise from 656 nm to 486, where it is 4.68 and 3.37, so it has no Abbe number.", "Sunlight (AM1.5G) offers 52.9 mA/cm² above the band gap of 0.83 eV, of which a film 500 nm thick on a mirror, with no reflection at its front, absorbs 45.1 by direct transitions. With only the radiative loss of a perfect absorber with that gap, a film's efficiency would be 22.5%.", "The onsets share the error of HSE06's gap. In our tests on 27 semiconductors to which it gave under 1 eV, HSE06 missed the measured gap by 0.2 eV on average.", "The remaining notes are on the crystal's structure and ground state.", "At its size, the gap in r²SCAN is typically 20 to 40% too narrow, by our tests, and can be under half the real one."]}, "run_times": {"this_property": ["HSE06 single point with band energies (8 atoms, 60 k-points, bands at 6 k-points): 26 s on 16 vCPUs (Intel Xeon).", "r²SCAN single point with independent-particle optics (8 atoms, 120 k-points, 60-point k-mesh for the optics, 98 bands, k·p interpolation between the k-points): 39 s on 4 vCPUs (AMD EPYC).", "r²SCAN single point with independent-particle optics (8 atoms, 120 k-points, 1 k-point for the optics, 15 empty bands): 13 s on 4 vCPUs (AMD EPYC).", "Together these used 10 vCPU-minutes."]}}